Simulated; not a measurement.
{"formula": "ErPdSb", "space_group": "F-43m", "property": "the elastic constants, and the bulk, shear and Young's moduli, in a hybrid", "method": {"name": "small strains in a hybrid, starting from the crystal as relaxed in B3LYP", "program": "dft", "run_in": "B3LYP", "as_run": ["The DFT code strained the relaxed crystal in B3LYP. Its stresses are corrected for a coarse k-mesh by runs of r²SCAN."], "in_general": "The crystal is strained slightly along each independent direction, in the hybrid that relaxed it and its own magnetic order. Each cell's atoms are relaxed on a coarse k-mesh, and r²SCAN's change of stress on a fine one corrects for that, except in a magnetic or correlated insulator, or where a strain nearly closes r²SCAN's gap. The moduli are Hill's means at 0 K. The DFT code relaxes the crystal and each strained cell's atoms, and gives the stresses. Our own scripts combine them and fit the constants.", "caveats": ["Those differ slightly, which adds to the error of any difference between the runs, and can by itself fail a check.", "Our PAW files hold the 4f electrons of Er in the core, as those of a trivalent ion, so its 4f moments and levels are left out unless a method treats that shell by name."]}, "notes": ["The DFT code strained the relaxed crystal in B3LYP. Its stresses are corrected for a coarse k-mesh by runs of r²SCAN."], "structure": {"cell": {"a": 6.612}, "sites": [["Er", "4a", 0, 0, 0], ["Pd", "4c", 0.25, 0.25, 0.25], ["Sb", "4b", 0.5, 0.5, 0.5]], "relaxed_in": "B3LYP", "starting_structure": "a calculated one from the Materials Project"}, "values": {"bulk_modulus_in_GPa": 88, "shear_modulus_in_GPa": 43, "Young's_modulus_in_GPa": 110}, "notes_on_the_results": {"notes": ["Elastic constants in GPa (atoms relaxed under strains of about 1%): C₁₁ = 134, C₁₂ = 64.6, C₄₄ = 49.2.", "A polycrystal, by Hill's mean: bulk modulus 87.8 GPa, shear modulus 42.8 GPa, Young's modulus 110 GPa, Poisson's ratio 0.29.", "Held at the hybrid's lattice and not its own, and with its atoms relaxed, r²SCAN gives a bulk modulus of 81.8 GPa and a shear modulus of 44.2 GPa."]}, "run_times": {"this_calculation": ["r²SCAN relaxation in a fixed cell for the elastic constants (3 atoms, 16×16×16 k-mesh, 1 step): 33 s on 4 vCPUs (Intel Xeon).", "r²SCAN relaxation in a fixed cell for the elastic constants, 2 runs (3 atoms, 16×16×16 k-mesh): 31 s (3 steps) and 35 s (4 steps) on 16 vCPUs (AMD EPYC).", "B3LYP relaxation in a fixed cell for the elastic constants, 2 runs (3 atoms, 5×5×5 k-mesh, 3 steps): 38 to 55 s each on 16 vCPUs.", "r²SCAN single point for the elastic constants, 2 runs (3 atoms, 5×5×5 k-mesh): 6 s each on 4 vCPUs (Intel Xeon).", "r²SCAN single point for the elastic constants, 2 runs (3 atoms, 16×16×16 k-mesh): 84 to 85 s each on 4 vCPUs (Intel Xeon).", "Together these used 57 vCPU-minutes."]}}